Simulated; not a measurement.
{"material": "amorphous La₁O₁.₂₉N₀.₁₄ on AlGaAs₂", "family": "amorphous insulators on silicon, germanium and other cubic channels", "design": {"channel": "AlGaAs2", "host": "La", "guest": null, "share": 0.4, "nitrogen": 0.1}, "what": "one periodic stack of partly crystallised La₁O₁.₂₉N₀.₁₄ and AlGaAs₂(001), with two interfaces", "formula": "Al24Ga24La48As40N8O72", "method": "A stack is periodic, with two abrupt interfaces on AlGaAs₂(001), and has no native oxide, interlayer, hydrogen or fixed charge. Both of the channel's faces end in Al and Ga. The insulator has just enough extra anions to take the electrons of the faces' cut bonds. The channel is an unstrained, ordered cell of eight atoms, and not a random alloy. The insulator was melted and quenched between the faces by the learned potential PET-MAD, with every mass set to 25 u, under restraints that keep the channel whole, its back bonds free of anions, the anions apart and the film unpolarised. Then r²SCAN relaxed it for up to about eight steps at one k-point, with the channel's inner planes held, and lined up the two sides by the potentials at their atoms. The insulator's edges are medians over 6 cells of the glass alone, which PET-MAD quenched and r²SCAN relaxed. They are from PBE0 with 1/ε∞ of exact exchange, in one snapshot of PET-MAD's zero-point and 300 K vibrations. The channel's edges are HSE06's at r²SCAN's lattice, with the valence edge raised as spin–orbit coupling raises r²SCAN's. The code is our DFT code, but for the channel's lattice and spin–orbit shift and the glass's ε∞, which are VASP's.", "check_against_measurements": {"summary": "This method failed its check, against internal photoemission from one group on 12 channels and photoemission from seven groups on silicon. Between channels, a change in the insulator's conduction edge over the channel's valence edge was 0.68 eV off (root mean square), where 0.5 was allowed and predicting no change gives 0.70. A change of insulator was 0.69 eV off for electrons, against 0.64, and 0.87 for holes, against 0.92. Without silica, both were about twice as far off as predicting no change. Against internal photoemission, the conduction edges of insulators other than silica lay 0.5 eV too low on silicon, on average, and 0.5 eV too high on germanium. Barriers for holes were 0.7 eV too high on average, and Al₂O₃'s and HfO₂'s on silicon 0.9 to 2.3 eV too high. Nine of the alloy channels weren't compared, SiGe among them. The channel's gap, which the barrier for electrons subtracts, is unchecked, as are the density, the permittivity and the bonds.", "properties": {}}, "caveats": ["The potential feels no long-range field, and it sets where the ions near the interface end up, and so the interface's dipole. Melting eight pairs again in r²SCAN moved their mean barriers by up to 0.7 eV, and the standard errors leave that out.", "A stack has a gap if r²SCAN gives it over 0.3 eV at its one k-point. The others are averaged in, and the mean is unsound if they are the majority.", "By our own rule, a cell is partly crystallised if its cations' strongest Bragg peak is over half a perfect crystal's. Glassy ones have 0.15 to 0.4 of it, and some lie between.", "The hybrid's gaps of these glasses can miss those of real films by about 2 eV either way. Silica's is 9.9 eV against a measured 8.9 (Afanas'ev and Stesmans, 2000)."], "this_stack": {"electron_barrier_ev": 0.603, "hole_barrier_ev": 1.579, "r2scan_gap_at_one_k_point_ev": 2.016}, "mean_of_all_stacks": {"electron_barrier_ev": 1.019, "hole_barrier_ev": 1.164, "percent_with_a_gap": 100.0}, "partly_crystallised": true, "strongest_bragg_peak_of_the_cations": 0.568, "mean_atom_of_the_channel_faces": {"bonds_to_insulator_anions": 2.0, "bonds_to_insulator_cations": 0.0, "bonds_along_the_face": 0.0, "share_with_under_four_bonds": 0.0}, "largest_force_left_ev_angstrom": 0.093, "quench_ps": 13.8, "structure_from_learned_potential": {"lattice_angstrom": [[11.347, 0.0, 0.0], [0.0, 11.347, 0.0], [0.0, 0.0, 34.676]], "sites_fractional": [["Al", 0.9948, 0.9682, 0.4092], ["Ga", 0.2708, 0.2456, 0.4117], ["Al", 0.9695, 0.4926, 0.4164], ["Ga", 0.2505, 0.7714, 0.4125], ["Al", 0.4834, 0.9726, 0.4189], ["Ga", 0.761, 0.2778, 0.4056], ["Al", 0.482, 0.4598, 0.4103], ["Ga", 0.7632, 0.7625, 0.406], ["As", 0.1216, 0.3738, 0.377], ["As", 0.3879, 0.1177, 0.3699], ["As", 0.1283, 0.8735, 0.3652], ["As", 0.376, 0.623, 0.3743], ["As", 0.6215, 0.3762, 0.3646], ["As", 0.8792, 0.1239, 0.372], ["As", 0.6197, 0.8777, 0.3705], ["As", 0.8776, 0.6227, 0.3673], ["Al", 0.0035, 0.2532, 0.3302], ["Ga", 0.2553, 0.0043, 0.3274], ["Al", 0.0, 0.7486, 0.3263], ["Ga", 0.2475, 0.4987, 0.3316], ["Al", 0.4976, 0.2455, 0.3263], ["Ga", 0.7489, 0.0014, 0.3286], ["Al", 0.498, 0.7472, 0.3294], ["Ga", 0.7508, 0.5037, 0.326], ["As", 0.1246, 0.125, 0.2863], ["As", 0.3754, 0.375, 0.2863], ["As", 0.1246, 0.625, 0.2863], ["As", 0.3754, 0.875, 0.2863], ["As", 0.6246, 0.125, 0.2863], ["As", 0.8754, 0.375, 0.2863], ["As", 0.6246, 0.625, 0.2863], ["As", 0.8754, 0.875, 0.2863], ["Al", 0.0, 0.0, 0.2454], ["Ga", 0.25, 0.25, 0.2454], ["Al", 0.0, 0.5, 0.2454], ["Ga", 0.25, 0.75, 0.2454], ["Al", 0.5, 0.0, 0.2454], ["Ga", 0.75, 0.25, 0.2454], ["Al", 0.5, 0.5, 0.2454], ["Ga", 0.75, 0.75, 0.2454], ["As", 0.1246, 0.375, 0.2045], ["As", 0.3754, 0.125, 0.2045], ["As", 0.1246, 0.875, 0.2045], ["As", 0.3754, 0.625, 0.2045], ["As", 0.6246, 0.375, 0.2045], ["As", 0.8754, 0.125, 0.2045], ["As", 0.6246, 0.875, 0.2045], ["As", 0.8754, 0.625, 0.2045], ["Al", 0.0, 0.25, 0.1636], ["Ga", 0.25, 0.0, 0.1636], ["Al", 0.0, 0.75, 0.1636], ["Ga", 0.25, 0.5, 0.1636], ["Al", 0.5, 0.25, 0.1636], ["Ga", 0.75, 0.0, 0.1636], ["Al", 0.5, 0.75, 0.1636], ["Ga", 0.75, 0.5, 0.1636], ["As", 0.1246, 0.125, 0.1227], ["As", 0.3754, 0.375, 0.1227], ["As", 0.1246, 0.625, 0.1227], ["As", 0.3754, 0.875, 0.1227], ["As", 0.6246, 0.125, 0.1227], ["As", 0.8754, 0.375, 0.1227], ["As", 0.6246, 0.625, 0.1227], ["As", 0.8754, 0.875, 0.1227], ["Al", 0.9993, 0.9994, 0.0797], ["Ga", 0.2499, 0.2512, 0.0819], ["Al", 0.9986, 0.5022, 0.0807], ["Ga", 0.25, 0.749, 0.0808], ["Al", 0.5039, 0.9963, 0.0822], ["Ga", 0.7529, 0.2481, 0.0803], ["Al", 0.5013, 0.5012, 0.0812], ["Ga", 0.7546, 0.7472, 0.0813], ["As", 0.1265, 0.3791, 0.0395], ["As", 0.3822, 0.1249, 0.0414], ["As", 0.1164, 0.862, 0.0366], ["As", 0.3841, 0.6342, 0.0389], ["As", 0.6258, 0.3744, 0.04], ["As", 0.8793, 0.1282, 0.0366], ["As", 0.6257, 0.8708, 0.0411], ["As", 0.8819, 0.6299, 0.038], ["Al", 0.0317, 0.2356, 0.9965], ["Ga", 0.2348, 0.0136, 0.0073], ["Al", 0.966, 0.7703, 0.9869], ["Ga", 0.2734, 0.4888, 0.0021], ["Al", 0.4774, 0.2726, 0.0001], ["Ga", 0.7675, 0.9724, 0.0005], ["Al", 0.535, 0.7325, 0.9952], ["Ga", 0.7412, 0.5143, 0.9998], ["O", 0.3121, 0.6709, 0.7805], ["O", 0.717, 0.0272, 0.6183], ["O", 0.2809, 0.5263, 0.536], ["O", 0.5013, 0.2638, 0.5389], ["La", 0.59, 0.8155, 0.5029], ["O", 0.6923, 0.5176, 0.5341], ["N", 0.8889, 0.2179, 0.6814], ["O", 0.4036, 0.5238, 0.717], ["La", 0.6484, 0.5037, 0.6577], ["O", 0.6908, 0.2323, 0.4521], ["N", 0.8463, 0.859, 0.9707], ["O", 0.6534, 0.5434, 0.7242], ["O", 0.1329, 0.1252, 0.9868], ["La", 0.1734, 0.1129, 0.9209], ["La", 0.3187, 0.5935, 0.8451], ["La", 0.0005, 0.3929, 0.6578], ["La", 0.185, 0.9558, 0.5874], ["La", 0.2084, 0.5023, 0.7418], ["La", 0.0206, 0.4559, 0.8238], ["La", 0.3305, 0.5988, 0.6534], ["La", 0.1434, 0.7957, 0.7584], ["O", 0.8352, 0.4552, 0.7862], ["La", 0.6585, 0.8166, 0.8355], ["O", 0.8743, 0.8764, 0.4226], ["La", 0.5013, 0.0225, 0.9368], ["O", 0.8427, 0.7992, 0.8742], ["O", 0.784, 0.0084, 0.8105], ["O", 0.5546, 0.3219, 0.6704], ["La", 0.4924, 0.4859, 0.5505], ["N", 0.1914, 0.0926, 0.6724], ["La", 0.3078, 0.911, 0.6744], ["La", 0.5013, 0.0378, 0.7514], ["O", 0.1169, 0.8832, 0.8183], ["La", 0.3223, 0.5816, 0.4745], ["O", 0.2741, 0.7872, 0.8816], ["La", 0.7616, 0.0387, 0.4577], ["O", 0.4676, 0.7646, 0.682], ["O", 0.2235, 0.5577, 0.9567], ["O", 0.5419, 0.3617, 0.8083], ["La", 0.7755, 0.2662, 0.9386], ["O", 0.0481, 0.9845, 0.8928], ["O", 0.0814, 0.3362, 0.7335], ["La", 0.6953, 0.1655, 0.6682], ["O", 0.1938, 0.7003, 0.6984], ["O", 0.3641, 0.883, 0.4295], ["La", 0.9931, 0.0428, 0.6755], ["O", 0.9871, 0.0717, 0.7515], ["N", 0.1935, 0.7377, 0.4626], ["O", 0.3845, 0.3841, 0.983], ["O", 0.5353, 0.2337, 0.955], ["O", 0.2305, 0.4145, 0.661], ["O", 0.7747, 0.7291, 0.6218], ["O", 0.8342, 0.1551, 0.883], ["La", 0.8338, 0.5695, 0.5801], ["La", 0.496, 0.6947, 0.7456], ["O", 0.6717, 0.1937, 0.7416], ["La", 0.7401, 0.5155, 0.4698], ["O", 0.3796, 0.4267, 0.8805], ["O", 0.0296, 0.5658, 0.6088], ["O", 0.4682, 0.6639, 0.5108], ["La", 0.3636, 0.2748, 0.8352], ["La", 0.6637, 0.1491, 0.843], ["O", 0.3528, 0.0979, 0.8876], ["N", 0.2184, 0.773, 0.6171], ["O", 0.4949, 0.867, 0.7932], ["O", 0.9435, 0.5557, 0.6899], ["La", 0.5079, 0.4336, 0.9276], ["La", 0.5398, 0.3635, 0.7421], ["O", 0.9719, 0.258, 0.8125], ["O", 0.0509, 0.9865, 0.4552], ["La", 0.5097, 0.0686, 0.5715], ["O", 0.4695, 0.8107, 0.9575], ["La", 0.4866, 0.2265, 0.474], ["O", 0.1304, 0.5753, 0.8699], ["La", 0.9926, 0.0706, 0.8284], ["La", 0.699, 0.4656, 0.8407], ["O", 0.5425, 0.4868, 0.4557], ["La", 0.2415, 0.9655, 0.4823], ["La", 0.2691, 0.7611, 0.9484], ["O", 0.1209, 0.8679, 0.5345], ["O", 0.4375, 0.0361, 0.6355], ["La", 0.619, 0.8596, 0.6417], ["O", 0.3708, 0.368, 0.4289], ["O", 0.6195, 0.9829, 0.8812], ["O", 0.7985, 0.9235, 0.509], ["O", 0.6185, 0.6163, 0.976], ["O", 0.9928, 0.9245, 0.6188], ["N", 0.6187, 0.6307, 0.8697], ["O", 0.0326, 0.7124, 0.9442], ["La", 0.9818, 0.7773, 0.4802], ["O", 0.9593, 0.5784, 0.4579], ["O", 0.2098, 0.1239, 0.8162], ["La", 0.85, 0.6155, 0.7455], ["O", 0.0038, 0.2845, 0.949], ["O", 0.8034, 0.4242, 0.6275], ["O", 0.2989, 0.9554, 0.7416], ["O", 0.8905, 0.5165, 0.8754], ["O", 0.7248, 0.7643, 0.7712], ["O", 0.8578, 0.3913, 0.4259], ["La", 0.7587, 0.6558, 0.92], ["La", 0.0264, 0.4973, 0.9324], ["N", 0.5575, 0.0097, 0.4647], ["O", 0.6067, 0.8809, 0.567], ["La", 0.1854, 0.1547, 0.7483], ["O", 0.6441, 0.3234, 0.8879], ["O", 0.7021, 0.0584, 0.9583], ["O", 0.655, 0.9676, 0.7013], ["O", 0.9325, 0.7095, 0.5441], ["O", 0.2909, 0.1575, 0.457], ["O", 0.4965, 0.5429, 0.6143], ["La", 0.8343, 0.9689, 0.9126], ["La", 0.0215, 0.7251, 0.6562], ["O", 0.3411, 0.0116, 0.5444], ["La", 0.3257, 0.9565, 0.8348], ["La", 0.1445, 0.6616, 0.5614], ["La", 0.884, 0.2694, 0.7501], ["O", 0.7189, 0.7157, 0.4557], ["O", 0.9575, 0.8311, 0.715], ["La", 0.834, 0.8952, 0.5743], ["La", 0.8063, 0.9399, 0.7474], ["La", 0.3438, 0.2441, 0.6625], ["O", 0.283, 0.9745, 0.9562], ["La", 0.0522, 0.7702, 0.8706], ["N", 0.8083, 0.4705, 0.9524], ["O", 0.4753, 0.109, 0.8115], ["O", 0.3816, 0.2182, 0.7288], ["O", 0.0474, 0.6148, 0.7767], ["O", 0.2437, 0.4262, 0.8058]]}, "structure_after_r2scan": {"lattice_angstrom": [[11.347, 0.0, 0.0], [0.0, 11.347, 0.0], [0.0, 0.0, 34.676]], "sites_fractional": [["Al", 0.9894, 0.9686, 0.4083], ["Ga", 0.264, 0.2478, 0.41], ["Al", 0.9658, 0.4935, 0.4163], ["Ga", 0.2477, 0.772, 0.4107], ["Al", 0.4789, 0.9729, 0.4179], ["Ga", 0.7606, 0.2772, 0.4051], ["Al", 0.4796, 0.4605, 0.4095], ["Ga", 0.7592, 0.7607, 0.4052], ["As", 0.1175, 0.3755, 0.3761], ["As", 0.3852, 0.1193, 0.3694], ["As", 0.126, 0.8759, 0.3645], ["As", 0.375, 0.6242, 0.3738], ["As", 0.6208, 0.3763, 0.3644], ["As", 0.8774, 0.1242, 0.3711], ["As", 0.6171, 0.8776, 0.3701], ["As", 0.876, 0.6232, 0.3671], ["Al", 0.0019, 0.2527, 0.3296], ["Ga", 0.2549, 0.0042, 0.327], ["Al", 0.9993, 0.7485, 0.3263], ["Ga", 0.2472, 0.4982, 0.3312], ["Al", 0.4976, 0.2453, 0.3262], ["Ga", 0.7479, 0.0005, 0.3286], ["Al", 0.4971, 0.7468, 0.329], ["Ga", 0.7504, 0.5029, 0.3259], ["As", 0.1246, 0.125, 0.2863], ["As", 0.3754, 0.375, 0.2863], ["As", 0.1246, 0.625, 0.2863], ["As", 0.3754, 0.875, 0.2863], ["As", 0.6246, 0.125, 0.2863], ["As", 0.8754, 0.375, 0.2863], ["As", 0.6246, 0.625, 0.2863], ["As", 0.8754, 0.875, 0.2863], ["Al", 0.0, 0.0, 0.2454], ["Ga", 0.25, 0.25, 0.2454], ["Al", 0.0, 0.5, 0.2454], ["Ga", 0.25, 0.75, 0.2454], ["Al", 0.5, 0.0, 0.2454], ["Ga", 0.75, 0.25, 0.2454], ["Al", 0.5, 0.5, 0.2454], ["Ga", 0.75, 0.75, 0.2454], ["As", 0.1246, 0.375, 0.2045], ["As", 0.3754, 0.125, 0.2045], ["As", 0.1246, 0.875, 0.2045], ["As", 0.3754, 0.625, 0.2045], ["As", 0.6246, 0.375, 0.2045], ["As", 0.8754, 0.125, 0.2045], ["As", 0.6246, 0.875, 0.2045], ["As", 0.8754, 0.625, 0.2045], ["Al", 0.0, 0.25, 0.1636], ["Ga", 0.25, 0.0, 0.1636], ["Al", 0.0, 0.75, 0.1636], ["Ga", 0.25, 0.5, 0.1636], ["Al", 0.5, 0.25, 0.1636], ["Ga", 0.75, 0.0, 0.1636], ["Al", 0.5, 0.75, 0.1636], ["Ga", 0.75, 0.5, 0.1636], ["As", 0.1246, 0.125, 0.1227], ["As", 0.3754, 0.375, 0.1227], ["As", 0.1246, 0.625, 0.1227], ["As", 0.3754, 0.875, 0.1227], ["As", 0.6246, 0.125, 0.1227], ["As", 0.8754, 0.375, 0.1227], ["As", 0.6246, 0.625, 0.1227], ["As", 0.8754, 0.875, 0.1227], ["Al", 0.9995, 0.9992, 0.0796], ["Ga", 0.2487, 0.2517, 0.0818], ["Al", 0.9974, 0.5029, 0.0806], ["Ga", 0.2498, 0.7492, 0.081], ["Al", 0.5032, 0.9962, 0.0822], ["Ga", 0.7529, 0.248, 0.081], ["Al", 0.5018, 0.5004, 0.0812], ["Ga", 0.7531, 0.7486, 0.0815], ["As", 0.1233, 0.3781, 0.0395], ["As", 0.3806, 0.1241, 0.0421], ["As", 0.1147, 0.859, 0.0373], ["As", 0.3841, 0.6339, 0.0399], ["As", 0.6258, 0.3722, 0.0406], ["As", 0.878, 0.1291, 0.0374], ["As", 0.623, 0.8694, 0.0412], ["As", 0.8784, 0.6302, 0.0385], ["Al", 0.0301, 0.2325, 0.9965], ["Ga", 0.2337, 0.0105, 0.0082], ["Al", 0.9645, 0.7682, 0.9879], ["Ga", 0.2724, 0.4888, 0.0034], ["Al", 0.4771, 0.2709, 0.0011], ["Ga", 0.7652, 0.9745, 0.0019], ["Al", 0.5341, 0.7283, 0.9952], ["Ga", 0.74, 0.5118, 0.0004], ["O", 0.2913, 0.6716, 0.7804], ["O", 0.7235, 0.0186, 0.6227], ["O", 0.268, 0.5236, 0.5336], ["O", 0.4907, 0.2645, 0.5347], ["La", 0.5812, 0.8145, 0.5007], ["O", 0.6849, 0.5119, 0.5344], ["N", 0.873, 0.2102, 0.6823], ["O", 0.3795, 0.5236, 0.7162], ["La", 0.6199, 0.5087, 0.6567], ["O", 0.6918, 0.2307, 0.4516], ["N", 0.8497, 0.8637, 0.9731], ["O", 0.6327, 0.5486, 0.723], ["O", 0.1321, 0.1225, 0.9881], ["La", 0.1656, 0.1061, 0.9216], ["La", 0.3018, 0.5825, 0.8432], ["La", 0.9904, 0.3867, 0.6595], ["La", 0.1752, 0.9473, 0.5856], ["La", 0.1806, 0.5009, 0.7399], ["La", 0.0018, 0.4516, 0.8238], ["La", 0.3127, 0.5962, 0.6505], ["La", 0.1221, 0.7973, 0.7579], ["O", 0.8193, 0.4464, 0.7839], ["La", 0.6484, 0.8108, 0.8361], ["O", 0.871, 0.8741, 0.4213], ["La", 0.4941, 0.0193, 0.9375], ["O", 0.8327, 0.7949, 0.8749], ["O", 0.7719, 0.0118, 0.8087], ["O", 0.5333, 0.3229, 0.6691], ["La", 0.4795, 0.4855, 0.5467], ["N", 0.1739, 0.0882, 0.6725], ["La", 0.2933, 0.9082, 0.6742], ["La", 0.488, 0.0385, 0.7513], ["O", 0.1048, 0.8769, 0.8188], ["La", 0.307, 0.5787, 0.4718], ["O", 0.265, 0.7787, 0.8804], ["La", 0.7575, 0.0369, 0.457], ["O", 0.4517, 0.7563, 0.678], ["O", 0.2283, 0.5532, 0.9565], ["O", 0.5115, 0.3769, 0.8067], ["La", 0.767, 0.2657, 0.938], ["O", 0.0384, 0.9784, 0.8933], ["O", 0.064, 0.3285, 0.7327], ["La", 0.6796, 0.1679, 0.668], ["O", 0.186, 0.7174, 0.6973], ["O", 0.36, 0.8832, 0.4284], ["La", 0.9746, 0.0364, 0.6738], ["O", 0.9766, 0.0574, 0.7514], ["N", 0.1859, 0.7365, 0.4598], ["O", 0.3821, 0.3816, 0.9855], ["O", 0.5292, 0.2323, 0.9552], ["O", 0.2118, 0.4084, 0.6602], ["O", 0.7532, 0.7276, 0.6198], ["O", 0.8236, 0.1491, 0.8841], ["La", 0.8206, 0.5664, 0.5816], ["La", 0.4658, 0.6963, 0.7436], ["O", 0.6542, 0.1991, 0.7395], ["La", 0.7373, 0.5119, 0.4704], ["O", 0.3547, 0.4131, 0.8811], ["O", 0.0175, 0.5589, 0.6087], ["O", 0.4597, 0.6611, 0.5073], ["La", 0.345, 0.2681, 0.8335], ["La", 0.6536, 0.1418, 0.8447], ["O", 0.3432, 0.0894, 0.8874], ["N", 0.2065, 0.7645, 0.6145], ["O", 0.4852, 0.8627, 0.7938], ["O", 0.9707, 0.5511, 0.6948], ["La", 0.4869, 0.4277, 0.9266], ["La", 0.5199, 0.366, 0.741], ["O", 0.9609, 0.2516, 0.8127], ["O", 0.0408, 0.989, 0.4548], ["La", 0.4918, 0.0727, 0.5671], ["O", 0.4678, 0.8061, 0.9577], ["La", 0.484, 0.2311, 0.4699], ["O", 0.1156, 0.565, 0.8714], ["La", 0.9817, 0.0635, 0.8285], ["La", 0.6788, 0.4614, 0.8386], ["O", 0.5412, 0.4719, 0.4557], ["La", 0.2325, 0.9676, 0.4796], ["La", 0.2677, 0.7562, 0.9473], ["O", 0.1113, 0.8605, 0.5325], ["O", 0.4272, 0.0363, 0.6323], ["La", 0.5993, 0.8642, 0.6398], ["O", 0.3637, 0.371, 0.4259], ["O", 0.6116, 0.976, 0.8822], ["O", 0.7931, 0.9211, 0.5084], ["O", 0.618, 0.6116, 0.9767], ["O", 0.9857, 0.9177, 0.6172], ["N", 0.6054, 0.623, 0.8698], ["O", 0.0289, 0.7055, 0.9455], ["La", 0.9713, 0.7771, 0.4798], ["O", 0.956, 0.5752, 0.4587], ["O", 0.1978, 0.1158, 0.8154], ["La", 0.8369, 0.6091, 0.744], ["O", 0.0052, 0.2772, 0.9483], ["O", 0.7868, 0.4331, 0.6334], ["O", 0.2895, 0.9476, 0.7411], ["O", 0.8719, 0.5128, 0.8749], ["O", 0.7296, 0.76, 0.7748], ["O", 0.8565, 0.3903, 0.4257], ["La", 0.7529, 0.6417, 0.9183], ["La", 0.0277, 0.4908, 0.9332], ["N", 0.5514, 0.01, 0.4639], ["O", 0.5948, 0.8919, 0.5648], ["La", 0.1698, 0.1503, 0.7471], ["O", 0.6314, 0.3231, 0.8874], ["O", 0.6966, 0.0583, 0.9598], ["O", 0.6301, 0.9637, 0.7025], ["O", 0.9172, 0.7059, 0.5444], ["O", 0.2825, 0.1604, 0.4552], ["O", 0.4721, 0.539, 0.611], ["La", 0.8271, 0.9632, 0.9142], ["La", 0.0144, 0.721, 0.6551], ["O", 0.3245, 0.0136, 0.5416], ["La", 0.3148, 0.9473, 0.8341], ["La", 0.1299, 0.654, 0.5596], ["La", 0.8672, 0.257, 0.7513], ["O", 0.7149, 0.713, 0.455], ["O", 0.936, 0.8206, 0.7136], ["La", 0.8226, 0.8909, 0.574], ["La", 0.7904, 0.932, 0.7467], ["La", 0.328, 0.2403, 0.6616], ["O", 0.2804, 0.9696, 0.9573], ["La", 0.0419, 0.7637, 0.8708], ["N", 0.8144, 0.4652, 0.9545], ["O", 0.4671, 0.1102, 0.8116], ["O", 0.3663, 0.2149, 0.7282], ["O", 0.0278, 0.615, 0.7782], ["O", 0.2204, 0.422, 0.8042]]}, "definitions": "The barrier for holes is the channel's valence edge less the insulator's, and that for electrons is the insulator's conduction edge less the channel's. By our own rule, the glass's valence edge passes over one filled level for every 20 anions, which in oxides usually puts it 0.2 to 0.7 eV under the highest, and with nitrogen can put it further. Its conduction edge passes over up to as many empty levels that are spread over fewer than ten atoms.", "run_times": ["r²SCAN and HSE06 on the channel's crystal in our DFT code (8 atoms): 41 s on 16 vCPUs (AMD EPYC).", "melt, quench and vibrations of the glass with PET-MAD, 6 runs (90 atoms): 1,530 to 3,086 s each on 4 vCPUs (AMD EPYC).", "r²SCAN relaxation of the glass in our DFT code, 6 runs (90 atoms): 169 to 448 s each on 16 vCPUs (AMD EPYC, Intel Xeon).", "levels of the glass in our DFT code, once with HSE06 and twice with dielectric-dependent PBE0, 6 runs (90 atoms): 265 to 980 s each on 16 vCPUs (AMD EPYC, Intel Xeon).", "melt and quench of the insulator on the channel with PET-MAD, 10 runs (216 atoms): 424 to 1,223 s each on 16 vCPUs (AMD EPYC, Intel Xeon).", "r²SCAN relaxation of the stack in our DFT code, 10 runs (216 atoms): 259 to 570 s each on 16 vCPUs (AMD EPYC, Intel Xeon)."]}